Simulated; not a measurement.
{"formula": "Y6Ge2Te3Se", "space_group": "C2/m", "property": "optical response and colour of a metal", "method": {"name": "r²SCAN+rVV10", "program": "dft", "known_error": "In our tests on 21 metals, its reflectance near 633 nm missed the measured one by 4 percentage points in the median, but by 19 to 28 in copper, TiN and AuAl₂, and in an earlier test by 38 in VN."}, "notes": ["The spectrum is that of independent particles, without local fields or spin–orbit coupling. The free electrons' damping isn't calculated, but taken as 0.1 eV. The transitions between bands are smeared by 0.1 eV, and their lifetimes, which would smooth peaks and dips, are left out.", "A reflectance is a flat surface's at normal incidence, and the colour is that of its mirror reflection in daylight. They and ε are means over polarisations. The film is free-standing and has that mean ε, and the sunlight is AM1.5G. The sphere is far smaller than the wavelength, and a value for a range is a mean over photon energy. The dip is the lowest clear local minimum from 390 to 750 nm, and its place is only rough.", "The lowest plasmon is taken as the first energy at which ε₁ rises through zero with an ε₂ under 2, or under 5 if that zero is sharp. The strongest peak of energy loss can lie far higher."], "values": {"unscreened_plasma_energy_of_free_electrons_eV": 3.54, "least_unscreened_plasma_energy_over_polarisations_eV": 3.03, "polarisation_of_plasmon_and_onset": "in the direction in which the crystal conducts best", "lowest_plasmon_eV": 1.08, "interband_onset_eV": null, "width_of_clear_window_above_plasmon_eV": 0.0, "reflectance_percent": {"450 nm": 31, "550 nm": 32, "633 nm": 35, "650 nm": 35}, "permittivity_at_633_nm": {"ε1": 6.0, "ε2": 9.4}, "dip_in_reflectance": {"wavelength_nm": 410, "reflectance_percent": 30}, "interband_ε2": {"0.5 eV": 8.0, "0.75 eV": 3.1, "1 eV": 2.1, "1.25 eV": 4.0, "1.5 eV": 7.0, "2 eV": 9.2, "3 eV": 7.1, "5 eV": 9.4}, "colour_CIELAB": {"L*": 64, "a*": 2, "b*": 3, "C*": 3}, "sunlight_absorbed_by_an_opaque_piece_percent": 63, "daylight_through_a_10_nm_film_percent": 45, "width_of_hyperbolic_range_eV": 0.01, "absorption_of_a_small_sphere_in_water_um2_per_um3": {"400 to 700 nm": 15, "700 to 1350 nm": 9.2}, "mean_interband_ε2_from_800_to_2500_nm": 4.1}, "structure": {"cell": {"a": 18.585, "b": 4.209, "c": 8.548, "beta": 104.47}, "sites": [["Y", "4i", 0.1645, 0, 0.6058], ["Y", "4i", 0.1735, 0, 0.066], ["Y", "4i", 0.4897, 0, 0.2577], ["Ge", "4i", 0.3336, 0, 0.1684], ["Te", "2a", 0, 0, 0], ["Te", "4i", 0.3366, 0, 0.6659], ["Se", "2c", 0, 0, 0.5]], "relaxed_in": "r²SCAN+rVV10", "starting_structure": "a calculated one from the Alexandria database"}, "ground_state": {"method": "r²SCAN+rVV10", "program": "dft", "energy_above_hull_meV_per_atom": 7, "magnetic_order": "none"}, "notes_on_the_results": {"notes": ["The free electrons' plasma energy is 3.54 eV (3.9 along b, 3.7 at 45° from a and 3.0 at 30° from c). The plasmon is given for light polarised in the direction in which the crystal conducts best. With the transitions between bands, the lowest plasmon lies at 1.08 eV, where that polarisation's ε₁ rises through zero and ε₂, with the free electrons' part, is 2.5. With such a loss a zero counts only if its width is under a fifth of its energy, and this one's width is 0.12 eV, which depends on the assumed damping.", "Up to 8 eV, the mean ε₂ of the transitions between bands has local peaks of 9.3 at 1.9 eV and 9.6 at 4.7 eV. For light polarised in the direction in which the crystal conducts best, the ε₂ of the transitions between bands is already over 1 at 0.3 eV, the lowest energy that is looked at, so no onset is given. It is over 1 at the plasmon, so no clear window, in which it would stay under 1, opens there.", "Between 0.5 and 5 eV, a small sphere of it in water absorbs with its most prominent peak at 1.00 eV, where its cross-section for each volume is 24 μm² per μm³ and ε is −3.4 + 2.8i for the polarisation that absorbs most. By 5 eV that cross-section has risen further, to 41. The sphere's plasmon needs ε₁ near −3.5 and a small ε₂.", "From 5.52 eV to 6.23 eV, ε₁ is negative for one polarisation and positive for another, and that is the widest of several such stretches. But to count as hyperbolic it has to be larger in size than ε₂ in both, and no such range is 0.05 eV wide. Within that stretch it comes nearest at 5.69 eV, where ε is −0.62 + 8.8i along b and 0.56 + 8.0i at 25° from c."]}, "run_times": {"this_property": ["r²SCAN+rVV10 single point with independent-particle optics (12 atoms, 200 k-points, 100-point k-mesh for the optics, 199 bands, k·p interpolation between the k-points): 84 s on 16 vCPUs (AMD EPYC)."]}}